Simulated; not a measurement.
{"material": "amorphous SiO₂/largely crystalline HfO₂ with an oxide layer of Sn, at 10.9×10¹⁴ cations/cm²", "family": "thinner and thicker dipole layers between amorphous silica and largely crystalline hafnia", "design": {"dopant": "Sn", "codopant": null, "share": 50, "cations": 12}, "added_cations_1e14_per_cm2": {"Sn": 10.88}, "method": "Learned potentials made this structure. NEP89 quenched the two films, and PET-MAD relaxed them, and then, with every mass set to 25 u, melted the middle of the stack at 5000 K, held it at 3200 K for 4.5 ps, cooled it to 1400 K in 9 ps and then to 100 K, and relaxed it. r²SCAN at 500 eV (PAW, Γ point, dipole correction) then relaxed it for up to 12 steps, towards 0.12 eV/Å. Atoms tagged 0 stayed where the potentials put them, and those tagged 2 moved as one body. The undoped stacks' and crystalline oxides' values were calculated beforehand in the DFT code, with the same PAW files. A threshold shift is the vacuum step of a blank, which is the same stack with a layer of HfO₂, less this stack's. The blank's layer has as many cations as this one. What HSE06 adds to the blank is taken from a blank with eight. No cell was tested for whether bonds still join the silica to the hafnia.", "check_against_measurements": "At this dose the method failed its check. With La, Al and Y, mean shifts from the blank were 0.37 V off, where predicting no shift gives 0.29, though the three came out in the measured order. From the stack with no layer, which wasn't the check's zero, they were 0.20 V off. The measured values were interpolated or scaled from other doses, and the other elements and quantities are unchecked at this one. No measured shift was compared for Sn.", "limits": "There is no silicon channel, gate metal or fixed charge, and the layer was put at the interface by hand. The potentials have no explicit long-range electrostatics. PET-MAD's energies favour large dipoles more than r²SCAN's do, so it probably exaggerates differences between layers. The slab's free faces can set its gap. The melt's height is fixed by an assumed volume for each oxide, which the added thickness mostly repeats.", "note": "This is one small glass. Its step scatters from glass to glass by 0.6 to 1.2 V, depending on the layer, so only the mean of many is a prediction. A state's shares are as the DFT code divides it among the atoms, and another division would give other shares.", "zero_of_the_shifts": "The blank only adds HfO₂ to HfO₂, which should shift nothing, yet its vacuum step lies 0.41 ± 0.05 V from that of the stack with no layer, for an unknown cause. So the zero of these shifts is unsure by about that much, and those from the blank were mostly more negative than the measured ones.", "threshold_shift_of_all_cells_V": {"mean": 0.073, "standard_error": 0.07, "cells": 122, "mean_from_the_stack_with_no_layer": 0.473}, "r2SCAN": {"vacuum_step_hafnia_less_silica_eV": -1.729, "slab_gap_eV": 2.453, "highest_filled_state_shares": {"O": 0.95, "Si": 0.01, "Hf": 0.04, "Sn": 0.0}, "lowest_empty_state_shares": {"O": 0.6, "Si": 0.02, "Hf": 0.02, "Sn": 0.36}, "threshold_shift_V": -0.522, "largest_force_left_eV_per_angstrom": 0.113, "dopants": {"Sn": {"effective_coordination_number": 5.01, "oxygen_bond_angstrom": 2.028, "share_of_its_oxygens_on_Si": 0.38, "share_of_its_oxygens_on_Hf": 0.38}}, "Si_O_Si_bridges": 39, "oxygens_on_one_Si": 18, "O_O_bonds": 0}, "structure_from_the_learned_potentials": {"cell_angstrom": [10.5, 10.5, 30.0], "elements": "O O O O O Si Si Si Si O Si Si O O O O O O O O Si Si O O Si Si O O O O Si O O Si Si O O Si O O Si Si Si Si O Si O O O O O O Si Si O O O Si O O O O O Si O O O O O Si O O Hf O Hf Hf Hf Hf O O O O O O O O O O O Hf O O O O O O O O O O O O O O Hf Hf Hf O O O O O Hf Hf Hf O O O O O Hf Hf Hf Hf Hf Hf O Hf O Hf Hf O O O O O Hf Hf O O Hf O O O O O O O O Sn O O Sn O O Sn Sn O O O O Sn O O O O O O O O O Sn Sn Sn Sn O Sn Sn Sn O", "tags": "011010011110010011100101011000111100001111111011100001110000000000111001221111211121211221222121121212211212212121211212122122221122111121222112111111111111111111111111111111111111", "positions_angstrom": [[1.5, 6.109, 8.426], [8.846, 0.366, 17.097], [9.746, 9.553, 11.652], [9.453, 1.032, 5.1], [5.653, 7.686, 14.37], [4.208, 8.184, 6.105], [9.647, 2.476, 5.894], [10.42, 3.603, 15.639], [0.326, 8.32, 11.478], [5.832, 10.343, 16.848], [7.794, 4.778, 9.349], [3.072, 6.487, 8.293], [7.533, 4.379, 7.796], [0.543, 3.116, 17.12], [8.498, 3.562, 5.481], [2.8, 2.696, 7.419], [2.24, 1.391, 9.718], [0.382, 1.46, 11.502], [5.547, 7.062, 11.827], [9.347, 2.106, 7.458], [7.524, 4.675, 6.209], [6.476, 6.868, 13.188], [7.769, 8.031, 7.538], [2.118, 3.476, 11.243], [6.704, 9.218, 7.568], [10.451, 6.59, 8.782], [8.873, 4.096, 15.906], [3.265, 4.152, 5.334], [8.193, 6.123, 5.825], [9.105, 8.671, 5.298], [1.89, 1.887, 11.205], [3.445, 3.613, 13.432], [9.256, 0.57, 9.578], [7.138, 2.265, 11.34], [9.963, 10.041, 5.611], [0.976, 9.902, 5.092], [5.645, 8.907, 6.383], [2.952, 1.328, 8.283], [6.246, 1.293, 10.38], [2.824, 1.114, 12.372], [5.142, 6.059, 10.592], [3.453, 7.759, 17.662], [9.583, 0.574, 11.148], [3.15, 4.43, 12.084], [9.294, 5.49, 9.234], [2.338, 2.895, 5.862], [8.378, 1.34, 11.906], [3.92, 6.687, 9.697], [6.539, 5.733, 9.796], [3.351, 7.867, 7.458], [0.69, 3.065, 5.73], [9.98, 10.101, 7.233], [4.397, 5.188, 5.972], [5.333, 0.09, 9.751], [6.038, 9.303, 9.044], [4.484, 4.684, 11.188], [5.934, 4.643, 5.769], [2.359, 10.478, 5.707], [3.961, 5.355, 7.541], [3.424, 9.337, 5.285], [2.252, 0.192, 7.339], [2.692, 1.472, 5.112], [4.458, 0.77, 8.547], [8.807, 7.499, 6.431], [10.143, 7.243, 7.294], [4.354, 6.725, 5.358], [10.496, 7.576, 10.063], [4.806, 0.015, 13.78], [7.735, 3.495, 10.395], [9.003, 0.622, 8.015], [7.481, 0.161, 7.585], [4.532, 9.884, 10.93], [3.931, 4.959, 24.48], [5.081, 3.208, 24.904], [8.191, 8.41, 20.698], [4.504, 4.696, 16.703], [0.471, 6.827, 19.324], [10.245, 10.114, 18.771], [10.331, 3.218, 24.908], [1.584, 10.32, 21.341], [3.998, 6.747, 20.905], [9.586, 5.138, 18.691], [2.639, 3.216, 24.855], [1.196, 8.812, 19.457], [5.401, 4.96, 23.091], [6.979, 1.008, 19.231], [0.796, 7.553, 15.46], [5.4, 8.461, 23.088], [10.327, 10.217, 24.903], [5.471, 10.11, 19.701], [7.885, 10.215, 24.854], [7.927, 8.465, 22.897], [5.402, 1.463, 23.086], [7.494, 1.865, 15.27], [2.636, 10.213, 24.851], [6.638, 8.444, 19.366], [1.511, 4.936, 19.423], [2.68, 1.468, 22.896], [9.278, 10.124, 20.698], [2.678, 8.467, 22.891], [9.299, 3.403, 20.835], [5.078, 10.212, 24.901], [5.076, 6.71, 24.903], [6.804, 3.208, 21.017], [5.474, 6.739, 19.535], [1.266, 10.218, 23.378], [2.821, 1.398, 20.812], [7.929, 4.964, 22.899], [10.327, 6.714, 24.904], [0.722, 4.723, 14.848], [7.884, 6.718, 24.854], [3.364, 5.663, 15.504], [6.52, 3.212, 23.379], [8.284, 1.45, 20.764], [1.269, 3.218, 23.38], [4.066, 10.118, 21.11], [6.774, 6.624, 21.236], [7.931, 1.467, 22.898], [6.782, 10.209, 21.286], [7.888, 3.215, 24.856], [2.951, 4.956, 20.792], [3.929, 8.461, 24.477], [9.179, 8.465, 24.482], [8.2, 5.105, 20.661], [6.515, 6.712, 23.379], [9.182, 4.964, 24.483], [2.635, 6.717, 24.847], [3.934, 1.461, 24.479], [1.506, 6.795, 21.164], [0.294, 3.29, 19.437], [6.517, 10.213, 23.378], [0.15, 8.467, 23.092], [1.455, 3.112, 21.218], [3.968, 3.156, 21.063], [8.568, 7.174, 16.091], [3.394, 3.2, 17.376], [9.183, 1.467, 24.483], [2.685, 8.585, 20.818], [0.152, 1.47, 23.092], [2.68, 4.962, 22.894], [1.264, 6.716, 23.376], [9.374, 6.706, 20.865], [6.32, 3.114, 17.835], [0.15, 4.966, 23.09], [7.966, 7.456, 13.052], [7.121, 5.597, 18.921], [1.788, 8.969, 11.266], [10.473, 9.793, 14.523], [4.738, 6.731, 17.554], [1.773, 9.406, 15.481], [0.184, 7.429, 12.861], [10.358, 2.216, 14.775], [3.992, 1.865, 14.042], [2.727, 8.548, 13.903], [2.677, 0.966, 15.344], [7.072, 1.376, 17.23], [8.161, 5.558, 17.13], [3.423, 8.839, 16.482], [2.097, 6.991, 18.016], [5.082, 2.974, 15.323], [4.018, 8.568, 19.058], [1.883, 6.279, 14.336], [2.492, 5.839, 12.522], [1.669, 1.661, 19.107], [9.357, 8.288, 18.856], [4.352, 1.298, 19.27], [4.527, 4.835, 19.23], [1.06, 10.464, 17.116], [6.367, 2.671, 12.724], [6.471, 5.034, 16.098], [6.574, 5.273, 13.392], [5.956, 9.463, 15.071], [9.177, 0.679, 15.119], [2.108, 1.772, 17.129], [9.363, 7.938, 14.4], [7.915, 9.65, 14.64], [6.789, 3.69, 14.504], [5.365, 3.023, 19.589], [3.307, 9.574, 12.342], [9.62, 1.573, 19.226]]}, "structure_after_r2SCAN": {"cell_angstrom": [10.5, 10.5, 30.0], "elements": "O O O O O Si Si Si Si O Si Si O O O O O O O O Si Si O O Si Si O O O O Si O O Si Si O O Si O O Si Si Si Si O Si O O O O O O Si Si O O O Si O O O O O Si O O O O O Si O O Hf O Hf Hf Hf Hf O O O O O O O O O O O Hf O O O O O O O O O O O O O O Hf Hf Hf O O O O O Hf Hf Hf O O O O O Hf Hf Hf Hf Hf Hf O Hf O Hf Hf O O O O O Hf Hf O O Hf O O O O O O O O Sn O O Sn O O Sn Sn O O O O Sn O O O O O O O O O Sn Sn Sn Sn O Sn Sn Sn O", "tags": "011010011110010011100101011000111100001111111011100001110000000000111001221111211121211221222121121212211212212121211212122122221122111121222112111111111111111111111111111111111111", "positions_angstrom": [[1.5, 6.109, 8.426], [8.822, 0.764, 16.695], [9.743, 9.693, 11.564], [9.453, 1.032, 5.1], [5.649, 7.893, 14.18], [4.208, 8.184, 6.105], [9.647, 2.476, 5.894], [10.214, 3.98, 15.224], [0.317, 8.479, 11.317], [5.768, 10.684, 16.664], [7.8, 4.811, 9.332], [3.072, 6.487, 8.293], [7.533, 4.379, 7.796], [0.373, 3.507, 16.685], [8.498, 3.562, 5.481], [2.8, 2.696, 7.419], [2.146, 1.408, 9.653], [0.321, 1.664, 11.45], [5.531, 7.23, 11.681], [9.347, 2.106, 7.458], [7.524, 4.675, 6.209], [6.515, 7.128, 12.989], [7.769, 8.031, 7.538], [2.081, 3.652, 10.982], [6.704, 9.218, 7.568], [10.456, 6.598, 8.762], [8.634, 4.4, 15.529], [3.265, 4.152, 5.334], [8.193, 6.123, 5.825], [9.105, 8.671, 5.298], [1.821, 2.073, 11.069], [3.121, 3.798, 13.304], [9.182, 0.688, 9.583], [7.093, 2.336, 11.288], [9.963, 10.041, 5.611], [0.976, 9.902, 5.092], [5.645, 8.907, 6.383], [2.952, 1.328, 8.283], [6.298, 1.315, 10.313], [2.822, 1.322, 12.173], [5.145, 6.122, 10.551], [3.371, 8.177, 17.277], [9.554, 0.723, 11.131], [3.011, 4.627, 11.932], [9.302, 5.51, 9.239], [2.338, 2.895, 5.862], [8.335, 1.433, 11.97], [3.91, 6.718, 9.673], [6.537, 5.752, 9.772], [3.351, 7.867, 7.458], [0.69, 3.065, 5.73], [9.98, 10.101, 7.233], [4.397, 5.188, 5.972], [5.38, 0.108, 9.712], [6.05, 9.292, 9.039], [4.472, 4.789, 11.22], [5.934, 4.643, 5.769], [2.359, 10.478, 5.707], [3.961, 5.355, 7.541], [3.424, 9.337, 5.285], [2.252, 0.192, 7.339], [2.692, 1.472, 5.112], [4.458, 0.77, 8.547], [8.807, 7.499, 6.431], [10.143, 7.243, 7.294], [4.354, 6.725, 5.358], [10.455, 7.666, 9.972], [4.723, 0.241, 13.642], [7.76, 3.528, 10.37], [9.003, 0.622, 8.015], [7.481, 0.161, 7.585], [4.63, 9.915, 10.925], [3.779, 5.394, 24.05], [4.929, 3.643, 24.475], [8.05, 8.839, 20.283], [4.292, 5.161, 16.311], [0.33, 7.257, 18.897], [10.11, 10.54, 18.397], [10.179, 3.653, 24.479], [1.438, 10.766, 20.891], [3.85, 7.157, 20.493], [9.413, 5.493, 18.285], [2.487, 3.65, 24.425], [1.059, 9.208, 19.037], [5.249, 5.394, 22.661], [6.904, 1.368, 18.866], [0.627, 7.978, 15.273], [5.248, 8.896, 22.658], [10.175, 10.652, 24.474], [5.348, 10.529, 19.252], [7.733, 10.65, 24.424], [7.775, 8.9, 22.467], [5.25, 1.897, 22.656], [7.329, 2.15, 14.941], [2.484, 10.647, 24.421], [6.506, 8.847, 18.949], [1.346, 5.372, 18.99], [2.528, 1.902, 22.466], [9.141, 10.552, 20.31], [2.526, 8.901, 22.462], [9.173, 3.824, 20.458], [4.926, 10.646, 24.471], [4.924, 7.144, 24.473], [6.658, 3.633, 20.606], [5.344, 7.161, 19.155], [1.114, 10.652, 22.948], [2.712, 1.835, 20.386], [7.777, 5.398, 22.469], [10.175, 7.149, 24.475], [0.419, 5.193, 14.493], [7.732, 7.153, 24.424], [3.139, 6.104, 15.133], [6.368, 3.646, 22.949], [8.167, 1.883, 20.376], [1.117, 3.653, 22.95], [3.918, 10.56, 20.654], [6.632, 7.06, 20.832], [7.779, 1.902, 22.468], [6.628, 10.604, 20.871], [7.736, 3.65, 24.426], [2.787, 5.379, 20.363], [3.777, 8.895, 24.047], [9.027, 8.899, 24.052], [8.068, 5.514, 20.29], [6.363, 7.146, 22.95], [9.03, 5.399, 24.053], [2.483, 7.151, 24.417], [3.782, 1.896, 24.05], [1.36, 7.219, 20.73], [0.143, 3.719, 19.033], [6.365, 10.648, 22.949], [-0.002, 8.901, 22.662], [1.326, 3.565, 20.795], [3.843, 3.608, 20.626], [8.418, 7.482, 15.832], [3.238, 3.628, 16.974], [9.031, 1.902, 24.053], [2.546, 9.016, 20.392], [0.0, 1.905, 22.662], [2.528, 5.396, 22.464], [1.112, 7.15, 22.946], [9.235, 7.122, 20.431], [6.386, 3.504, 17.499], [-0.002, 5.4, 22.66], [7.955, 7.816, 12.808], [6.955, 5.976, 18.58], [1.762, 9.143, 11.064], [10.37, 10.17, 14.19], [4.665, 7.18, 17.137], [1.651, 9.794, 15.204], [0.151, 7.618, 12.72], [10.153, 2.614, 14.342], [4.009, 2.14, 13.782], [2.566, 8.787, 13.682], [2.569, 1.316, 15.014], [7.051, 1.727, 16.912], [7.959, 5.864, 16.806], [3.393, 9.271, 16.104], [2.027, 7.404, 17.634], [4.988, 3.363, 15.042], [3.898, 8.981, 18.668], [1.646, 6.701, 13.972], [2.346, 6.056, 12.231], [1.555, 2.128, 18.699], [9.208, 8.734, 18.457], [4.267, 1.755, 18.846], [4.365, 5.265, 18.762], [0.986, 10.86, 16.805], [6.219, 2.833, 12.576], [6.271, 5.439, 15.771], [6.796, 5.533, 13.113], [5.822, 9.663, 14.951], [9.01, 1.038, 14.66], [1.959, 2.201, 16.724], [9.26, 8.308, 14.218], [7.777, 9.933, 14.448], [6.73, 4.016, 14.3], [5.25, 3.486, 19.147], [3.243, 9.796, 12.169], [9.489, 2.005, 18.827]]}, "run_times": ["melt and quench of 2 cells with the learned potential PET-MAD, 64 runs (180 atoms): 2,368 to 6,278 s each on 4 vCPUs (AMD EPYC, Intel Xeon).", "r²SCAN relaxation, 126 runs (180 atoms): 95 to 953 s each on 16 vCPUs (AMD EPYC, Intel Xeon).", "HSE06 single point, 4 runs (180 atoms): 495 to 912 s each on 16 vCPUs (AMD EPYC, Intel Xeon)."]}